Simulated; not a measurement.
{"formula": "Zr3TeI7", "space_group": "P3m1", "property": "refractive index and optical absorption", "method": {"name": "r²SCAN+rVV10 by independent particles, moved to HSE06's gap, without excitons, local fields, phonons or spin–orbit coupling", "program": "dft", "known_error": "We have no test on magnets, and in our tests on 54 other crystals with direct gaps over 1.2 eV, it missed the refractive index measured below the gap by 3% on average."}, "notes": ["The onsets share the error of HSE06's gap. We have no test on such magnets, and in our tests on 44 magnetic insulators of 3d metals HSE06 missed the measured gap by 0.7 eV on average.", "The remaining notes are on the crystal's structure and ground state.", "Without a U, the gap in r²SCAN+rVV10 of a compound with moments on an open d shell can be several times too narrow.", "r²SCAN+rVV10 can choose the wrong magnetic order, or give one to a crystal that really has none."], "structure": {"cell": {"a": 8.063, "c": 6.976}, "sites": [["Zr", "3d", 0.1444, 0.8556, 0], ["Te", "1a", 0, 0, 0.286], ["I", "1b", "1/3", "2/3", 0.767], ["I", "3d", 0.5002, 0.4998, 0.2273], ["I", "3d", 0.831, 0.169, 0.735]], "relaxed_in": "r²SCAN+rVV10", "starting_structure": "a calculated one from the Alexandria database"}, "values": {"refractive_index_at_long_wavelengths": 2.63, "electronic_permittivity": 6.92, "refractive_index_at_589_nm": 2.8, "refractive_index_at_589_nm_by_polarisation": {"across c": 3.12, "along c": 2.15}, "birefringence_at_long_wavelengths": 0.21, "birefringence_at_589_nm": 0.975, "abbe_number": null, "onset_of_direct_absorption_at_1_per_μm_eV": 1.6, "onset_above_band_gap_eV": 0.5, "onset_of_direct_absorption_at_10_per_μm_eV": 2.05, "direct_absorption_at_589_nm_per_μm": 8.9, "efficiency_of_an_ideal_solar_cell_0.5_μm_thick_by_direct_absorption_percent": 18.6}, "ground_state": {"method": "r²SCAN+rVV10", "program": "dft", "energy_above_hull_meV_per_atom": 9, "magnetic_order": "ferromagnetic"}, "notes_on_the_results": {"notes": ["Every transition is moved up by 0.49 eV, which makes the least direct gap 1.58 eV, as in HSE06. The band gap in HSE06 is 1.10 eV, and without a phonon or the flip of a spin nothing is absorbed between the two.", "The transition across r²SCAN+rVV10's least direct gap, at M, is weak: its Kane energy 2|p|²/m is 0.08 eV, as a mean over polarisations (0.10 across c and 0.03 along c). The first transition at that point whose mean Kane energy is 1 eV or more lies 1.48 eV higher.", "The polarisations' onsets lie close together: their spread, from where one reaches 1 per μm to where all do, is 0.06 eV.", "Up to 9 eV, the mean ε₂, smoothed by 0.1 eV, has 5 peaks, of which the lowest in energy and the most prominent are 5.0 at 2.5 eV, 5.7 at 3.1 eV, 6.2 at 6.3 eV and 5.7 at 8.4 eV.", "Light of 589 nm lies above the direct gap, so the index there is the real part of a complex one, which we haven't tested and which can change fast with the wavelength. The mean index doesn't rise from 656 nm to 486, where it is 3.13 and 2.49, so it has no Abbe number.", "The mean indices, the absorption, its onsets and the efficiency are from n and k averaged over the three principal polarisations, whose permittivities are the eigenvalues of the complex tensor. The electronic permittivity is the mean of those eigenvalues in the static limit, and so needn't be the mean index squared. At 589 nm the three polarisations have indices of 2.15, 3.12 and 3.12, and coefficients 4πk/λ of 10, 8.1 and 8.1 per μm. Where the polarisations differ much, a real film or powder can be far from their mean, depending on its grains' size and orientation.", "Sunlight (AM1.5G) offers 44.2 mA/cm² above the band gap of 1.10 eV, of which a film 500 nm thick on a mirror, with no reflection at its front, absorbs 25.3 by direct transitions. With only the radiative loss of a perfect absorber with that gap, a film's efficiency would be 18.6%.", "In a magnet one shift for all transitions is crude, and those within an ion's own shell, which colour many such crystals, are missing. Local fields would lower the index and the absorption most for light polarised perpendicular to its layers. In our tests on four layered semiconductors, that index less the one within the layers was 0.2 to 0.6 too high, so a large birefringence may be half the real one, and a small one many times too small or of the wrong sign. If p, d or f levels of Te and I form a band edge, spin–orbit coupling mixes them, which can brighten a weak or forbidden transition, though not one that parity forbids."]}, "run_times": {"this_property": ["HSE06 single point with band energies (11 atoms, 3×3×3 k-mesh, bands at 4 k-points, spin-polarised): 2.0 min on 16 vCPUs (Intel Xeon).", "r²SCAN+rVV10 single point with independent-particle optics (11 atoms, 144 k-points, 169 bands, k·p interpolation between the k-points, spin-polarised): 2.5 min on 16 vCPUs (Intel Xeon).", "r²SCAN+rVV10 single point with independent-particle optics (11 atoms, 144 k-points, 1 k-point for the optics, 34 empty bands, spin-polarised): 64 s on 16 vCPUs (Intel Xeon).", "Together these used 88 vCPU-minutes."]}}